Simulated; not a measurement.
{"formula": "Sr2BN2I", "space_group": "P2_1/m", "property": "electronic permittivity and Born charges", "method": {"name": "HSE06 perturbation theory, with the ions held, on the structure from r²SCAN", "program": "dft", "known_error": "In our tests of HSE06 on 19 crystals without moments, the electronic permittivity was typically 2% from the measured one, and at worst 35% too low."}, "notes": ["Those differ slightly, which adds to the error of any difference between the runs, and can by itself fail a check.", "The indices and the reflectance, at normal incidence, hold well below the gap and above the vibrations, and the polarisability is by Clausius and Mossotti's relation. A single permittivity is a mean over directions, and the single index and the reflectance follow from the mean electronic permittivity. The principal indices are listed lowest first, and the birefringence is their spread.", "Tensors have x along a and y in the plane of a and b, and a Born tensor is that of the atom at its site's listed position, with a row for each direction of the field. An element's sites are numbered in the structure's order.", "The structure's stability wasn't tested in HSE06.", "The values leave out spin–orbit coupling.", "The remaining notes are on the crystal's structure and ground state.", "The gap in r²SCAN is typically 20 to 30% too narrow, by our tests."], "caution": "Some of these results are doubtful; see the notes after them.", "structure": {"cell": {"a": 10.323, "b": 4.225, "c": 13.294, "beta": 91.24}, "sites": [["Sr", "2e", 0.0756, 0.25, 0.4038], ["Sr", "2e", 0.1944, 0.25, 0.8842], ["Sr", "2e", 0.6044, 0.25, 0.3259], ["Sr", "2e", 0.6483, 0.25, 0.8699], ["B", "2e", 0.1613, 0.25, 0.6474], ["B", "2e", 0.5836, 0.25, 0.1043], ["N", "2e", 0.053, 0.25, 0.5904], ["N", "2e", 0.2694, 0.25, 0.7056], ["N", "2e", 0.4776, 0.25, 0.1606], ["N", "2e", 0.6955, 0.25, 0.0549], ["I", "2e", 0.0792, 0.25, 0.1419], ["I", "2e", 0.6529, 0.25, 0.5966]], "relaxed_in": "r²SCAN", "starting_structure": "a measured one from the Crystallography Open Database"}, "values": {"electronic_permittivity": 3.46, "refractive_index": 1.86, "principal_refractive_indices": [1.838, 1.853, 1.892], "birefringence": 0.054, "reflectance_below_the_gap": 0.091, "electronic_polarisability_Å3_per_formula_unit": 15.6, "electronic_permittivity_tensor": [[3.56, 0, 0.04], [0, 3.38, 0], [0.04, 0, 3.45]], "born_charges_e": [{"site": "Sr1", "mean": 2.4, "tensor": [[2.22, 0, -0.01], [0, 2.56, 0], [-0.04, 0, 2.43]]}, {"site": "Sr2", "mean": 2.37, "tensor": [[2.21, 0, 0.18], [0, 2.51, 0], [-0.09, 0, 2.38]]}, {"site": "Sr3", "mean": 2.37, "tensor": [[2.24, 0, -0.05], [0, 2.49, 0], [0.16, 0, 2.4]]}, {"site": "Sr4", "mean": 2.4, "tensor": [[2.27, 0, 0.21], [0, 2.52, 0], [0.2, 0, 2.42]]}, {"site": "B1", "mean": 1.07, "tensor": [[2.37, 0, 1.77], [0, -0.25, 0], [1.82, 0, 1.09]]}, {"site": "B2", "mean": 0.89, "tensor": [[2.2, 0, -1.43], [0, -0.23, 0], [-1.43, 0, 0.71]]}, {"site": "N1", "mean": -2.35, "tensor": [[-2.76, 0, -0.82], [0, -1.88, 0], [-0.82, 0, -2.41]]}, {"site": "N2", "mean": -2.26, "tensor": [[-2.69, 0, -0.76], [0, -1.82, 0], [-0.78, 0, -2.28]]}, {"site": "N3", "mean": -2.21, "tensor": [[-2.72, 0, 0.51], [0, -1.83, 0], [0.4, 0, -2.09]]}, {"site": "N4", "mean": -2.23, "tensor": [[-2.64, 0, 0.37], [0, -1.78, 0], [0.56, 0, -2.25]]}, {"site": "I1", "mean": -1.22, "tensor": [[-1.35, 0, -0.01], [0, -1.14, 0], [0.05, 0, -1.19]]}, {"site": "I2", "mean": -1.24, "tensor": [[-1.35, 0, 0.04], [0, -1.15, 0], [-0.03, 0, -1.22]]}]}, "ground_state": {"method": "r²SCAN", "program": "dft", "energy_above_hull_meV_per_atom": 0, "magnetic_order": "none"}, "notes_on_the_results": {"notes": ["The field's k-mesh was a little too coarse. So HSE06's response is corrected by two thirds of the change that r²SCAN shows from that mesh to a converged one, since HSE06's electronic permittivity changed by about that share in our tests. Uncorrected, the mean electronic permittivity is 3.42."]}, "run_times": {"this_property": ["HSE06 single point (24 atoms, 6 k-points): 19 s on 16 vCPUs (AMD EPYC).", "HSE06 DFPT permittivity and Born charges with their ground state (24 atoms, 6 k-points): 12 min on 32 vCPUs (AMD EPYC).", "r²SCAN DFPT permittivity and Born charges with their ground state (24 atoms, 6 k-points): 83 s on 16 vCPUs (AMD EPYC).", "r²SCAN DFPT permittivity and Born charges with their ground state (24 atoms, 20 k-points, further k-points of its own for the field's response): 2.0 min on 4 vCPUs (AMD EPYC 9R45).", "Together these used 6.9 vCPU-hours."]}}